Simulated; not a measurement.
{"formula": "BaThN2", "space_group": "P6_3/mmc", "property": "spin–orbit splittings at the band edges", "method": {"name": "r²SCAN with spin–orbit coupling", "program": "dft", "known_error": "In our tests on 11 semiconductors with no atom heavier than tellurium, r²SCAN's split-off energies were typically 5% under the measured ones (in Carrier and Wei, arXiv:cond-mat/0403409), while its gaps are usually too narrow, and its spin splittings have had only one test against measurement (Sakano et al., arXiv:1205.3005)."}, "notes": ["The bands, and so the gap, were made self-consistent with spin–orbit coupling, with no atom moved.", "The crystal has an inversion, which with time reversal keeps every level twofold, so no band's spins are split."], "values": {"r²SCAN_gap_without_the_coupling_eV": 0.67, "r²SCAN_gap_with_the_coupling_eV": 0.61, "valence_top_at": "K", "conduction_bottom_at": "M", "valence_spin_splitting_meV": 0, "valence_spin_splitting_coefficient_α_eV_Å": 0, "conduction_spin_splitting_meV": 0, "conduction_spin_splitting_coefficient_α_eV_Å": 0}, "structure": {"cell": {"a": 3.754, "c": 12.872}, "sites": [["Ba", "2c", "1/3", "2/3", 0.25], ["Th", "2a", 0, 0, 0], ["N", "4f", "1/3", "2/3", 0.5981]], "relaxed_in": "r²SCAN", "starting_structure": "a calculated one from the Materials Project"}, "ground_state": {"method": "r²SCAN", "program": "dft", "energy_above_hull_meV_per_atom": 0, "magnetic_order": "none"}, "notes_on_the_results": {"notes": ["Without the coupling, neither edge is a threefold level that lies clear of the other bands, so no split-off energy is given.", "The remaining notes are on the crystal's structure and ground state.", "At its size, the gap in r²SCAN is typically 20 to 40% too narrow, by our tests, and can be under half the real one."]}, "run_times": {"this_property": ["r²SCAN+SOC single point with band energies (8 atoms, 147 k-points, with a search for the band edges over many further k-points): 8 s on 16 vCPUs (Intel Xeon)."]}}